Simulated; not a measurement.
{"formula": "Y3PdAg", "space_group": "P-1", "property": "Bader charges", "method": {"name": "r²SCAN, with Bader's analysis of the density", "program": "our DFT code", "known_error": "In our tests on over 100 crystals, our DFT code's and VASP's mean charges of an element differed by 0.01 e in the median, and by about 0.3 e at most, in perchlorates, where our DFT code's match a calculation with all the electrons."}, "notes": ["Sites are numbered by element in the order of the structure's list, and are given only where an element's atoms differ by 0.05 e or more.", "A Bader charge is not an oxidation state: in a salt it's usually smaller, and in an alloy it also counts how the atoms share the space.", "Our own script averages the atoms' charges, and gives any maximum of the density on a bond between two like atoms of a non-metal or metalloid to those atoms.", "Electrons between the atoms, as in an electride, count as an atom's unless the density has a maximum there."], "structure": {"cell": {"a": 5.483, "b": 6.436, "c": 8.233, "alpha": 97.9, "beta": 100.7, "gamma": 113.45}, "sites": [["Y", "2i", 0.0506, 0.1825, 0.324], ["Y", "2i", 0.2997, 0.4648, 0.7408], ["Y", "2i", 0.3082, 0.8141, 0.1189], ["Pd", "2i", 0.2268, 0.2109, 0.0008], ["Ag", "2i", 0.3587, 0.7564, 0.4759]], "relaxed_in": "r²SCAN", "starting_structure": "a calculated one from the Alexandria database"}, "values": {"mean_charges_e": {"Y": 1.35, "Pd": -2.26, "Ag": -1.8}, "charges_of_unlike_sites_e": {"Y1": 1.38, "Y2": 1.23, "Y3": 1.45}, "mean_basin_volumes_Å3": {"Y": 19.8, "Pd": 33.0, "Ag": 34.9}}, "ground_state": {"method": "r²SCAN", "program": "our DFT code", "energy_above_hull_meV_per_atom": 91, "magnetic_order": "none"}, "run_times": {"this_property": ["Our DFT code, r²SCAN single point with Bader charges (10 atoms, 378 k-points): 25 s on 16 vCPUs (AMD EPYC)."]}}